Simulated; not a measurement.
{"formula": "TaS2", "space_group": "P6_3/mmc", "property": "band gap", "method": {"name": "HSE06, without phonons or spin–orbit coupling", "program": "dft", "known_error": "In our tests HSE06 left no gap in two magnets that are measured to have one of about 1 eV or more."}, "notes": ["The calculation keeps the crystal's symmetry, so it could miss a gap that needs orbitals or charges to order, or atoms to pair.", "Spin–orbit coupling, which is left out, can open a gap in a partly filled 4d or 5d shell.", "An atomic sphere holds only a third to three quarters of a 4d or 5d ion's spin.", "The remaining notes are on the crystal's structure and ground state.", "r²SCAN+rVV10 can give a metal moments that are too large, or that the real one lacks, and can choose the wrong order."], "caution": "The crystal's structure or ground state is in some doubt; see the notes after the results.", "structure": {"cell": {"a": 3.344, "c": 23.962}, "sites": [["Ta", "2a", 0, 0, 0], ["Ta", "2b", 0, 0, 0.25], ["S", "4f", "1/3", "2/3", 0.0637], ["S", "4f", "1/3", "2/3", 0.6854]], "relaxed_in": "r²SCAN+rVV10", "starting_structure": "a calculated one from the Materials Cloud three-dimensional crystals database, as copied in the data set Massive Atomic Diversity"}, "values": {"band_gap_eV": 0.0, "sizes_of_the_largest_moments_within_atomic_spheres_μB": {"Ta": 0.37}}, "ground_state": {"method": "r²SCAN+rVV10", "program": "dft", "energy_above_hull_meV_per_atom": 0, "band_gap_eV": 0.0, "band_gap_with_spin_orbit_eV": 0.0, "magnetic_order": "antiferromagnetic"}, "notes_on_the_results": {"notes": ["The remaining notes are on the crystal's structure and ground state.", "In its magnetic order, a distortion shifts atoms by up to 0.01 Å, which is averaged out in the structure that is given."]}, "run_times": {"this_property": ["HSE06 single point with band energies, 2 runs (48 atoms, 10 k-points, bands at 8 k-points, spin-polarised): 16 to 38 min each on 32 vCPUs.", "PBEsol+U single point, 3 runs (48 atoms, 6 k-points, spin-polarised): 60 s to 2.5 min each on 4 vCPUs (Intel Xeon), summing to 5.7 min.", "PBEsol+U single point (48 atoms, 6 k-points, spin-polarised): 57 s on 16 vCPUs (AMD EPYC).", "PBEsol+U search for the lowest filling of the orbitals (48 atoms, 6 k-points, spin-polarised, light settings): 39 min on 16 vCPUs (Intel Xeon).", "Together these used 40 vCPU-hours."]}}